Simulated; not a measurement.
{"formula": "FeF3", "space_group": "Fd-3m", "property": "altermagnetism and spin splitting", "method": {"name": "r²SCAN+U (U = 2.5 eV on Fe)", "program": "dft", "known_error": "Its classing of a given order agreed with a second analysis for all 137 antiferromagnets in our tests, so it is as sure as the calculated order and structure."}, "notes": ["These values belong to the calculated collinear order, which may well not be the real one, and another order would have others.", "The remaining notes are on the crystal's structure and ground state.", "A real form can lie above another if it is made at high pressure or temperature. DFT can also misrank two forms, as r²SCAN puts rutile above anatase, and hcp Co above bcc.", "In our tests on five chlorides and bromides, the gap in r²SCAN with a U was up to 1.5 eV too narrow. We have tested no fluoride, whose gap may be several eV too narrow.", "r²SCAN+U can choose the wrong magnetic order, or give one to a crystal that really has none."], "caution": "Some of these results are doubtful; see the notes after them.", "structure": {"origin_choice": 2, "cell": {"a": 10.363}, "sites": [["Fe", "16c", 0, 0, 0], ["F", "48f", 0.3106, 0.125, 0.125]], "relaxed_in": "r²SCAN+U (U = 2.5 eV on Fe)", "starting_structure": "a measured one from the Crystallography Open Database"}, "values": {"is_altermagnet": false, "largest_spin_moment_within_a_sphere_μB": 4.1, "best_other_order_less_best_altermagnet_meV_per_magnetic_atom": null}, "measured": ["Measured: ordered moment 3.32 μB (pyrochlore, for Fe, neutron diffraction)."], "ground_state": {"method": "r²SCAN+U", "program": "dft", "energy_above_hull_meV_per_atom": 31, "magnetic_order": "antiferromagnetic"}, "notes_on_the_results": {"notes": ["In the calculated order, spins are opposed in 2/3 of the Fe–Fe pairs at 3.66 Å. The real crystal's pattern can be another.", "It isn't an altermagnet, since a translation takes one spin's atoms to the other's, which makes the two spins' bands the same at every k-point. Of the orders that were searched, the best altermagnet lies within 0.5 meV per Fe of it, which is too close to rank. That compares the best order of each sort on the structure and k-points of the search's rougher runs, and so leaves out what each gains by relaxing. The two oppose about the same shares of the near pairs of spins, so a list of orders by those shares may show them as one.", "The remaining notes are on the crystal's structure and ground state.", "The crystal lies 31 meV per atom above another structure of this formula, a measured one (COD 1000476) in space group R-3c.", "In its magnetic order, a distortion shifts atoms by up to 0.01 Å, which is averaged out in the structure that is given."]}}